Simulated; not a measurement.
{"formula": "Bi2O2(TeO3)", "space_group": "Aem2", "property": "point defect", "of": {"defect": "O vacancy", "site": ["O", "4a", 0, 0, 0.2671]}, "method": {"name": "HSE06 supercell at one k-point, with the atoms held where r²SCAN+rVV10 left them after a search in PBEsol, and corrected for its size", "program": "VASP 6.6.1, with our DFT code for the band gap and the permittivities, and pydefect 0.10.1 for the correction", "known_error": "Seven anion vacancies' levels were 0.5 eV from measured ones on average."}, "notes": ["In such a compound of Bi, HSE06's gap may be too wide as well as too narrow, and the levels' depths err with it.", "The remaining notes are on the crystal's structure and ground state.", "Without spin–orbit coupling, a wide gap in r²SCAN+rVV10 of an oxide of Bi is typically within about 10% of the measured edge of absorption."], "caution": "Some of these results are doubtful; see the notes after them.", "structure": {"cell": {"a": 11.542, "b": 16.442, "c": 5.497}, "sites": [["Bi", "4c", 0.1208, 0.25, 0], ["Bi", "4c", 0.3763, 0.25, 0.4822], ["Bi", "8d", 0.1088, 0.085, 0.4682], ["Te", "8d", 0.3685, 0.0797, 0.9602], ["O", "4a", 0, 0, 0.2671], ["O", "4c", 0.2095, 0.25, 0.3492], ["O", "8d", 0.0186, 0.1606, 0.1884], ["O", "8d", 0.2349, 0.0454, 0.1216], ["O", "8d", 0.2965, 0.1593, 0.7682], ["O", "8d", 0.4336, 0.1449, 0.2061]], "relaxed_in": "r²SCAN+rVV10", "starting_structure": "a measured one from the Crystallography Open Database"}, "values": {"host_band_gap_eV": 3.14, "stable_charges": [2, 0], "further_charges_may_be_stable": true, "transition_levels": [{"charges": "+2/0", "above_valence_band_eV": 2.52, "below_conduction_band_eV": 0.63}]}, "ground_state": {"method": "r²SCAN+rVV10", "program": "our DFT code", "energy_above_hull_meV_per_atom": 0, "magnetic_order": "none"}, "notes_on_the_results": {"notes": ["Charges from +2 to 0 were calculated, in a supercell of 96 atoms whose images lie 11.5 Å apart. There, at one mean-value k-point, away from Γ, VASP relaxed eight defect structures with PBEsol, and then, with r²SCAN+rVV10, the best at each charge that the defect held. A relaxation stops, often at its first step in the second functional, once it is predicted to gain under 4 meV more in the first or 8 meV in the second, and that gain is counted. One that runs out of steps may have up to 50 meV left. The size correction (after Kumagai and Oba) uses a static permittivity of 17 to 51 by axis. Of three sites it is on the one that is lowest at a charge of +2, by 0.37 and 1.03 eV in PBEsol. Its other charges were started only there, and on another site its levels may differ. Of the six sites that O has, only three were calculated.", "VASP then ran HSE06 on three of the defect's structures and on the perfect cell, with the atoms held. Those are the states that were stable in r²SCAN or might become so, and the hybrid hasn't tested any other charge. The valence-band top is the perfect cell's highest level, moved by r²SCAN's step from its k-point to the true top, and the gap of 3.1 eV is HSE06's by our DFT code. These values leave out spin–orbit coupling, which narrows the ground state's gap by 0.07 eV.", "As the Fermi level rises through the gap, the defect's charge seems to go from +2 to 0. (+2/0) lies 2.52 eV above the valence-band top and 0.63 eV below the conduction-band bottom. It takes more than one electron at once (negative U), and there the charge +1 lies 0.38 eV higher. No negative state was found to be stable in the gap.", "Counting from the valence-band top, the study from r²SCAN+rVV10's energies, in the same gap, has (+2/0) at 2.47 eV.", "At a charge of +2, its 4 nearest Bi (at first 2.18 to 2.50 Å away) move about 0.3 Å outwards. At a charge of 0, its 4 nearest Bi (at first 2.18 to 2.50 Å away) move by up to 0.2 Å outwards and 0.3 Å inwards.", "No run was made at a negative charge, since the search stops where PBEsol shows no level of the defect's own for more electrons, so such a state isn't ruled out.", "The study in r²SCAN has these doubts, which the hybrid hasn't tested. A separate search, for the crystal's neutral vacancies, which our DFT code relaxed from a learned potential's guesses, found this defect lower, with a formation energy at the valence-band top of 0.90 eV at a charge of 0, though perhaps on another site. So a stable charge or a level may be missing or wrong here."]}, "run_times": {"this_property": ["Our DFT code, r²SCAN single point (32 atoms, 24 k-points): 40 s on 4 vCPUs (Intel Xeon 6975P-C).", "Our DFT code, r²SCAN single point (32 atoms, 96 k-points): 19 s on 16 vCPUs (AMD EPYC).", "Our DFT code, r²SCAN single point with band energies, 3 runs (32 atoms): from 35 s (48 k-points, bands at 4 k-points) to 1.9 min (24 k-points, bands at 28 k-points) on 4 vCPUs, summing to 3.4 min.", "Our DFT code, HSE06 single point with band energies (32 atoms, 24 k-points, bands at 1 k-point): 2.4 min on 32 vCPUs (AMD EPYC).", "Our DFT code, r²SCAN DFPT Γ-point phonons, permittivity and Born charges with their ground state (32 atoms, 45 k-points, further k-points of its own for the field's response): 11 s on one H100 GPU.", "Our DFT code, r²SCAN DFPT Γ-point phonons with their ground state (32 atoms, 120 k-points): 6.2 min on 16 vCPUs (AMD EPYC).", "pydefect, finite-size charge corrections, 12 runs: 2 to 9 s each on 4 vCPUs, summing to 41 s.", "Its runs, timed or not, include those on the perfect crystal, and the semilocal search for the defect's structures."]}}